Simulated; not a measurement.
{"formula": "C6H4CuN4O2", "space_group": "P2_1/c", "property": "band gap", "method": {"name": "HSE06, without phonons or spin–orbit coupling", "program": "dft", "known_error": "In our tests on nine magnetic oxides of copper, HSE06's gap was always wider than the measured one, by 1.4 eV on average."}, "notes": ["Excitations within a partly filled d shell can absorb light far below this gap.", "Coordinates of k are in the reciprocal axes of the conventional cell.", "The remaining notes are on the crystal's structure and ground state.", "r²SCAN makes azides too stable beside N₂. So an azide can seem stable though the real one would release energy by giving off N₂.", "r²SCAN+rVV10 can choose the wrong magnetic order, or give one to a crystal that really has none."], "caution": "The crystal's structure or ground state is in some doubt; see the notes after the results.", "values": {"band_gap_eV": 3.2, "gap_type": "indirect", "valence_top_at": "zone-boundary point k = (0, 0.5, 0)", "conduction_bottom_at": "zone-boundary point k = (0.5, 0, −0.5)", "least_direct_gap_eV": 3.24, "least_direct_gap_at": "zone-boundary point k = (0.5, 0, −0.5)", "sizes_of_the_largest_moments_within_atomic_spheres_μB": {"Cu": 0.71}}, "structure": {"cell": {"a": 4.813, "b": 13.8, "c": 11.606, "beta": 114.17}, "sites": [["Cu", "4e", 0.0845, 0.091, 0.4426], ["C", "4e", 0.0078, 0.6581, 0.471], ["C", "4e", 0.1774, 0.0842, 0.1008], ["C", "4e", 0.1903, 0.0675, 0.2203], ["C", "4e", 0.1549, 0.6903, 0.3012], ["C", "4e", 0.1798, 0.7115, 0.4221], ["C", "4e", 0.3845, 0.7092, 0.9986], ["O", "4e", 0.3327, 0.6723, 0.0857], ["O", "4e", 0.4002, 0.1852, 0.5329], ["N", "4e", 0.0296, 0.1204, 0.2686], ["N", "4e", 0.1043, 0.041, 0.6073], ["N", "4e", 0.2089, 0.0791, 0.7095], ["N", "4e", 0.3075, 0.114, 0.8079], ["H", "4e", 0.0223, 0.6738, 0.5646], ["H", "4e", 0.3111, 0.04, 0.0655], ["H", "4e", 0.3338, 0.0117, 0.2814], ["H", "4e", 0.2845, 0.7295, 0.259]], "relaxed_in": "r²SCAN+rVV10", "starting_structure": "a measured one from the Crystallography Open Database"}, "ground_state": {"method": "r²SCAN+rVV10", "program": "dft", "energy_above_hull_meV_per_atom": 313, "band_gap_eV": 1.3, "magnetic_order": "antiferromagnetic", "kind_of_order_is_decided_in_this_method": false}, "notes_on_the_results": {"notes": ["The remaining notes are on the crystal's structure and ground state.", "The magnetic order is undecided, since the lowest states are too close to rank with confidence.", "The gap depends on the order: in r²SCAN+rVV10 and on the same k-points, another state, with a net moment of 1.0 μB per formula unit, has a gap that is 0.06 eV narrower."]}, "run_times": {"this_property": ["HSE06 single point with band energies (68 atoms, 12 k-points, bands at 5 k-points, spin-polarised): 3.0 min on 32 vCPUs (Intel Xeon)."]}}